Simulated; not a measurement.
{"molecule": "Ta(iPr)Cl4", "what": "The cross section and rate for the ionisation of tetrachloro(isopropyl)tantalum by electrons, with its polarisability, in the gas", "formula": "C3H7Cl4Ta", "ligands": {"iPr": "isopropyl"}, "about": "Each species is calculated as one molecule in vacuum, in its lowest form found. Molecules are chosen to fill series, and some have never been made.", "series": ["The ions of TaCl4X, in the gas"], "method": {"structure": "The lowest form found of the neutral, a singlet, from starts that the learned potential OrbMol-v2 proposed. It was relaxed in ωB97X-D3(BJ), in PySCF.", "cross_section": "The binary-encounter-Bethe (BEB) model of Kim and Rudd (Phys. Rev. A 50, 3954), a formula with no fitted constant, on the binding and kinetic energies of Hartree–Fock orbitals from PySCF 2.15.1. Those are in def2-TZVP. The level with the largest share (97%) of the orbital that ωB97X-D3(BJ)'s ion lacks is moved to ωB97M-V's vertical ionisation energy, as is any that lies above that, and the others keep Hartree–Fock's energies, which are often too deep. The rates depend strongly on those levels, so they're rougher than the peak. It's the total over all the ions that a collision gives, but leaves out excitation followed by autoionisation. Orbitals of like energies are listed together. Atoms beyond Ne have that basis uncontracted, and SBKJC core potentials, after Huo and Kim (Chem. Phys. Lett. 319, 576). Ionisation from those cores is left out.", "on_G₀W₀'s_levels": "The same sum, on ωB97X-D3(BJ)'s orbitals in that basis, with their binding energies from PySCF's G₀W₀ (density-fitted, by analytic continuation), and with no level moved. Each estimates a band of the photoelectron spectrum, without spin–orbit coupling, though beyond about 20 eV a real band often breaks up into satellites. Levels that DFT puts deeper than 40 eV only keep DFT's energies, and are marked so. A level's make-up is Löwdin's, in the free atoms' orbitals.", "dipole_and_polarisability": "ωB97M-V without its VV10 term, in PySCF, with all electrons in x2c-TZVPPall and diffuse functions. The polarisability is the electronic part alone, from the dipole in small static fields."}, "checks_against_measurements": ["On 1 measured peak cross section of a transition metal's compound, BEB on Hartree–Fock's levels is off by 0.30 Å² (2.0%), but that is too few to judge. BEB on G₀W₀'s levels is off by 9.7%.", "The rates, and the cross sections away from the peak, aren't checked.", "On 23 measured first photoelectron bands of transition metals' compounds (mostly closed shells), G₀W₀ is off by a mean of 0.25 eV (2.6%) and at most 0.7 eV, which passes the limit of 5% that was set beforehand. Their deeper levels aren't checked.", "On 16 measured polarisabilities (of hydrides, halides, three metallocenes and OsO4), ωB97M-V is off by a mean of 0.31 Å³ (3.6%), which passes the limit of 6% that was set beforehand, as do its trends. It had no case like this one, so this counts as unchecked."], "vertical_ionisation_energy_eV": {"ωB97M-V": 10.0, "PBE0-D3(BJ)": 9.75, "r²SCAN-D4": 9.55, "B2GP-PLYP-D3(BJ)": 9.9}, "Hartree–Fock_orbitals_[binding_eV,kinetic_eV,electrons]": [[11.2, 34.2, 2, "moved to the ionisation energy"], [11.9, 25.7, 2], [12.5, 25.3, 6], [13.1, 26.7, 2], [13.4, 23.2, 2], [13.9, 28.4, 4], [14.2, 24.4, 4], [14.7, 26.4, 2], [14.8, 22.0, 2], [15.4, 26.2, 4], [15.8, 24.3, 2], [16.0, 27.4, 2], [17.0, 24.6, 2], [17.6, 24.3, 2], [22.2, 33.9, 2], [26.0, 34.8, 2], [29.2, 19.6, 2], [29.3, 28.9, 2], [29.7, 16.8, 4], [30.3, 15.3, 2], [52.9, 46.5, 6], [92.0, 36.2, 2], [306.1, 435.9, 6]], "BEB_cross_section_Å²": {"10 eV": 0.000119, "12 eV": 0.265, "15 eV": 2.11, "20 eV": 7.72, "30 eV": 15.5, "50 eV": 22.0, "70 eV": 23.3, "100 eV": 22.7, "200 eV": 17.8, "500 eV": 10.4, "1000 eV": 6.27}, "its_peak": {"eV": 74, "Å²": 23.4}, "BEB_rate_coefficient_for_Maxwellian_electrons_m³_per_s": {"kT = 2 eV": {"value": 3.2e-16, "with_the_methods'_highest_and_lowest_ionisation_energies": [3.2e-16, 3.6e-16]}, "kT = 3 eV": {"value": 3.3e-15, "with_the_methods'_highest_and_lowest_ionisation_energies": [3.3e-15, 3.5e-15]}, "kT = 5 eV": {"value": 2.6e-14, "with_the_methods'_highest_and_lowest_ionisation_energies": [2.6e-14, 2.7e-14]}, "kT = 10 eV": {"value": 1.5e-13, "with_the_methods'_highest_and_lowest_ionisation_energies": [1.5e-13, 1.5e-13]}}, "on_G₀W₀'s_levels": {"G₀W₀_levels_[binding_eV,kinetic_eV,electrons,make-up]": [[10.2, 34.9, 2, "44% C 2p, 22% Cl 3p"], [11.0, 26.1, 2, "99% Cl 3p"], [11.6, 25.7, 6, "90% Cl 3p"], [12.1, 27.4, 2, "75% Cl 3p"], [12.4, 23.9, 2, "88% Cl 3p"], [12.8, 32.1, 2, "61% C 2p, 21% H 1s"], [13.0, 27.7, 2, "45% Cl 3p, 32% C 2p"], [13.1, 23.5, 4, "72% Cl 3p"], [13.5, 26.9, 2, "76% Cl 3p"], [13.7, 24.2, 2, "47% Cl 3p, 23% C 2p"], [14.1, 25.8, 4, "50% Cl 3p"], [14.5, 25.5, 2, "54% Cl 3p, 20% C 2p"], [14.6, 27.2, 2, "48% C 2p, 23% Cl 3p"], [15.6, 24.8, 2, "61% C 2p, 23% H 1s"], [16.1, 24.7, 2, "64% C 2p, 22% H 1s"], [19.6, 34.5, 2, "33% C 2s, 31% H 1s"], [22.8, 35.8, 2, "49% C 2s, 33% H 1s"], [24.5, 16.6, 4, "90% Cl 3s"], [24.9, 16.6, 2, "85% Cl 3s"], [25.0, 33.3, 2, "55% C 2s, 20% H 1s"], [25.4, 15.2, 2, "78% Cl 3s"], [47.7, 46.5, 6, "98% Ta 5p", "DFT's"], [82.2, 36.6, 2, "97% Ta 5s", "DFT's"], [280.1, 435.5, 6, "99% C 1s", "DFT's"]], "BEB_cross_section_Å²": {"12 eV": 0.465, "15 eV": 3.63, "20 eV": 10.3, "30 eV": 19.2, "50 eV": 25.9, "70 eV": 27.1, "100 eV": 26.0, "200 eV": 20.1, "500 eV": 11.6, "1000 eV": 6.97}, "its_peak": {"eV": 70, "Å²": 27.1}, "BEB_rate_coefficient_for_Maxwellian_electrons_m³_per_s": {"kT = 2 eV": 5e-16, "kT = 3 eV": 4.8e-15, "kT = 5 eV": 3.5e-14, "kT = 10 eV": 1.9e-13}, "agreement": "Its first level, at 10.22 eV, is 2% above ωB97M-V's vertical ionisation energy. Its peak is 16% above that on Hartree–Fock's levels, and its rate at kT = 3 eV is 45% above theirs."}, "in_ωB97M-V": {"dipole_moment_D": 2.24, "mean_polarisability_Å³": 20.7}, "atoms_in_ωB97X-D3(BJ)_Å": "Ta 0.000 0.000 0.000; C -2.236 0.465 -1.829; C -1.176 -0.637 -1.663; C -0.449 -0.977 -2.965; H -2.966 0.167 -2.600; H -1.782 1.415 -2.154; H -2.802 0.652 -0.902; H -1.671 -1.550 -1.292; H -0.053 -0.075 -3.451; H -1.150 -1.465 -3.665; H 0.392 -1.669 -2.803; Cl 1.302 1.220 -1.472; Cl -0.571 1.956 1.062; Cl -1.466 -1.146 1.391; Cl 1.720 -1.399 0.503", "run_times": ["ωB97X-D3(BJ) relaxations of a neutral species, with its vibrations, and its single points in four functionals and with spin–orbit coupling, and its ions at that structure, its Hartree–Fock orbitals and its dipole in small fields, in PySCF (15 atoms): 2,246 s on 8 vCPUs (Intel Xeon).", "ωB97X-D3(BJ) single points of a neutral and its cation, with the neutral's Hartree–Fock orbitals and G0W0 levels, in PySCF (15 atoms): 272 s on 8 vCPUs (AMD EPYC)."]}